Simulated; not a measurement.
{"title": "Ca dissolved in CoSi₂", "series": ["Ca in silicides, on a metal's site", "Ca in silicides, on a non-metal's site", "Guests in CoSi₂, on the Co site", "Guests in CoSi₂, on the Si site"], "method": "Plane-wave PAW DFT in our DFT code, in a neutral periodic cell of the ideal crystal, of fixed size, at 0 K, with no zero-point energy or spin–orbit coupling. The learned potential PET-OMat-S 1.0 proposed starting structures, and gives none of the values. r²SCAN relaxed them with quicker settings: a 2×2×2 k-mesh, a smearing of 0.2 eV, coarser grids, larger cores for a host's late metals, and plane waves that fade out around 390 eV. r²SCAN's energies are single points at those structures, on a 5×5×5 mesh (interpolated from a coarser one) with that cutoff at 510 eV and a search for lower electronic and magnetic states, and are extrapolated from a smearing of 0.1 eV to none. PBEsol, RPBE and optB86b-vdW gave single points on the coarse mesh, with spin only where r²SCAN has moments and with those structures stretched to each one's own lattice, and take r²SCAN's correction for the mesh.", "definitions": "A solution energy is that of putting one guest atom in the crystal, and is positive where that costs energy. The guest comes from face-centred cubic Ca. A removed host atom goes to a reservoir at either of two limits. Each is where the host meets that pure element (hexagonal close-packed Co; diamond-cubic Si) or, if that comes first, where the other element's vacancies cost nothing. Each method has its own limits, which are named as in r²SCAN. These are outer bounds, which ignore antisites, the host's other compounds and any that the guest would form. A relaxation volume is by how much the defect would swell a free crystal, from the cell's pressure. The strain energy is roughly what that swelling would take off the solution energy, and hasn't been taken off. A route's highest saddle includes the making of any vacancy, and so is its activation energy in equilibrium, along its easiest direction. Routes and sites that aren't listed aren't compared, and may be lower.", "known_errors": "These solution energies haven't been checked against measurements. In compounds, activation energies were on average 51% off the measured ones, and 9 of 10 were too high. That misses our mark for the values. In tests, a final mesh 1.6 times as dense moved 9 solution energies by 0.03 eV on average (0.9% of their size, and 0.06 eV at most). Cells of twice the size moved 15 solution energies by 0.05 eV on average (1.4% of their size, and 0.19 eV at most). VASP in our DFT code's place moved 9 solution energies by 0.01 eV on average (0.3% of their size, and 0.03 eV at most).", "doubts": ["Some of these results are doubtful; see the notes after them."], "host": {"name": "CoSi₂", "structure": "fluorite", "space_group": "Fm-3m (225)", "r²SCAN lattice constants, Å": [5.316, 5.316, 5.316], "r²SCAN bulk modulus, GPa": 197, "supercell": "192 sites, at least 15.04 Å from their images", "formation energy, eV per atom": {"r²SCAN": -0.41, "PBEsol": -0.58, "RPBE": -0.41, "optB86b-vdW": -0.45}, "r²SCAN mean Bader charges, e": {"Co": -1.16, "Si": 0.58}, "r²SCAN chemical potentials, in eV from the pure elements'": {"Co-rich": {"Co": 0.0, "Si": -0.62}, "Si-rich": {"Co": -1.23, "Si": 0.0}}}, "sites": {"on the Co site": {"solution energy, eV": {"against pure Co": {"r²SCAN": 4.66, "PBEsol": 5.04, "RPBE": 4.73, "optB86b-vdW": 4.73}, "Co-rich": {"r²SCAN": 4.66, "PBEsol": 5.04, "RPBE": 4.73, "optB86b-vdW": 4.73}, "Si-rich": {"r²SCAN": 3.43, "PBEsol": 3.31, "RPBE": 3.49, "optB86b-vdW": 3.39}}, "agreement": "r²SCAN, PBEsol, RPBE and optB86b-vdW put its value against pure Co from 4.66 to 5.04 eV, a spread of 8% of r²SCAN's value.", "in r²SCAN": {"guest's nearest atoms' distances, Å": {"Si": [2.76, 2.77, 2.77, 2.77, 2.77, 2.77, 2.77, 2.77]}, "guest's Bader charge, e": 1.17, "guest's Bader volume, Å³": 12.3, "guest's moment, μB": 0.0, "relaxation volume, Å³": 26.5, "those distances in the perfect crystal, Å": {"Si": [2.3, 2.3, 2.3, 2.3, 2.3, 2.3, 2.3, 2.3]}, "guest's distance from the site, Å": 0.01, "largest move of a host atom, Å": 0.47, "strain energy of the fixed cell, eV": 0.18, "atoms around the guest (x y z from it, Å)": "Si -1.60 -1.59 -1.60; Si -1.60 -1.60 1.60; Si 1.60 1.60 1.59; Si 1.60 -1.59 1.60; Si 1.60 -1.59 -1.60; Si -1.59 1.60 1.60; Si -1.60 1.60 -1.60; Si 1.60 1.60 -1.60"}}, "on the Si site": {"solution energy, eV": {"against pure Si": {"r²SCAN": 3.15, "PBEsol": 3.02, "RPBE": 2.84, "optB86b-vdW": 2.54}, "Co-rich": {"r²SCAN": 2.53, "PBEsol": 2.15, "RPBE": 2.22, "optB86b-vdW": 1.87}, "Si-rich": {"r²SCAN": 3.15, "PBEsol": 3.02, "RPBE": 2.84, "optB86b-vdW": 2.54}}, "agreement": "r²SCAN, PBEsol, RPBE and optB86b-vdW put its value against pure Si from 2.54 to 3.15 eV, a spread of 19% of r²SCAN's value.", "in r²SCAN": {"guest's nearest atoms' distances, Å": {"Co": [2.46, 2.46, 2.46, 2.47], "Si": [2.79, 2.79, 2.79, 2.79, 2.79, 2.79]}, "guest's Bader charge, e": 1.14, "guest's Bader volume, Å³": 10.9, "guest's moment, μB": 0.0, "relaxation volume, Å³": 14.5, "those distances in the perfect crystal, Å": {"Co": [2.3, 2.3, 2.3, 2.3], "Si": [2.66, 2.66, 2.66, 2.66, 2.66, 2.66]}, "guest's distance from the site, Å": 0.01, "largest move of a host atom, Å": 0.17, "strain energy of the fixed cell, eV": 0.05, "atoms around the guest (x y z from it, Å)": "Co 1.42 1.42 -1.43; Co -1.43 1.42 1.42; Co 1.42 -1.43 1.42; Co -1.43 -1.43 -1.43; Si 0.00 0.00 2.79; Si 0.00 2.79 0.00; Si 2.79 0.00 0.00; Si -2.79 -0.01 -0.01; Si -0.01 -2.79 -0.01; Si -0.01 -0.01 -2.79"}}}, "compared": {"Co-rich": {"lowest of these sites": {"r²SCAN": "Si site", "PBEsol": "Si site", "RPBE": "Si site", "optB86b-vdW": "Si site"}, "each route's highest saddle over the guest on its lowest site, or in a pair with a vacancy where that lies lower, eV": {"by Si vacancies": {"r²SCAN": 3.57, "PBEsol": 3.4, "RPBE": 3.05, "optB86b-vdW": 3.11}}, "such a pair's depth under the lowest site, with its vacancy paid for and with no clusters, eV": {"on Si sites": {"r²SCAN": 1.64, "PBEsol": 1.54, "RPBE": 1.5, "optB86b-vdW": 1.26}}}, "Si-rich": {"lowest of these sites": {"r²SCAN": "Si site", "PBEsol": "Si site", "RPBE": "Si site", "optB86b-vdW": "Si site"}, "each route's highest saddle over the guest on its lowest site, or in a pair with a vacancy where that lies lower, eV": {"by Si vacancies": {"r²SCAN": 3.57, "PBEsol": 3.4, "RPBE": 3.05, "optB86b-vdW": 3.11}}, "such a pair's depth under the lowest site, with its vacancy paid for and with no clusters, eV": {"on Si sites": {"r²SCAN": 1.02, "PBEsol": 0.67, "RPBE": 0.88, "optB86b-vdW": 0.59}}}}, "notes_on_the_results": {"doubts": ["The route by Si vacancies has doubts, which its own record lists."]}, "run_times": ["r²SCAN relaxation of the perfect supercell, in our DFT code (192 atoms): 121 s on 16 vCPUs (AMD EPYC).", "r²SCAN single points at the full cutoff, on the fine mesh with a search for lower electronic states, and on the coarse mesh, in our DFT code (192 atoms): 898 s on 32 vCPUs (AMD EPYC).", "single points in PBEsol, RPBE, optB86b-vdW, in our DFT code (192 atoms): 211 s on 8 vCPUs (AMD EPYC).", "relaxations of a reference crystal or molecule in each functional, in our DFT code, 8 runs (2 to 8 atoms): 6 to 29 s each on 8 vCPUs (AMD EPYC).", "a search for single sites' forms with the learned potential PET-OMat-S 1.0, which only proposes structures, 2 runs (192 atoms): 53 to 123 s each on 4 vCPUs (Intel Xeon).", "r²SCAN relaxations of one site, in our DFT code, 2 runs (192 atoms): 150 to 369 s each on 8 vCPUs (AMD EPYC 9755, Intel Xeon 6975P-C).", "r²SCAN single points at the full cutoff, on the fine mesh with a search for lower electronic states, and on the coarse mesh, in our DFT code, 2 runs (192 atoms): 61 to 63 s each on one H100.", "single points in PBEsol, RPBE, optB86b-vdW, in our DFT code, 2 runs (192 atoms): 12 to 15 s each on one H100."]}